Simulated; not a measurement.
{"formula": "MgSe", "space_group": "P6_3mc", "property": "thermal expansion", "method": {"name": "the quasi-harmonic approximation to first order (Grüneisen's relation), by finite displacements in r²SCAN+rVV10", "program": "The DFT code for the forces and stresses, with our own scripts for the phonons and their sums", "known_error": "In our test of r²SCAN on 31 insulators without moments, mostly simple and all bonded in three dimensions, the mean coefficient near 300 K was typically 9% from the measured one, and nine in ten were within 20%, while the seven whose axes were compared, all uniaxial, were typically 1 × 10⁻⁶/K off along an axis and 4 at worst, which a crystal that expands more may exceed."}, "notes": ["The phonons are frozen waves at 14 special wavevectors, in supercells of up to 24 atoms, with the crystal pulled and pushed by up to 0.8%.", "The modes and the stiffness are kept as at 0 K, so above 300 K a real crystal's coefficient usually rises further than these do.", "The full quasi-harmonic approximation, which lets the crystal soften as it swells and here, as a simplification, takes each frequency as a straight line in the strain, tends to overshoot in insulators.", "The listed modes are at the volume of 0 K, and their Grüneisen parameters are for pressure from all sides. A single mode's is less sure than a group's, above all at a low frequency.", "Left out are defects, melting and other changes of phase, and any anharmonicity beyond the modes' shift with strain.", "A mean coefficient is over the directions, and at one temperature unless a range is named. The bulk moduli are Reuss's bound. Those at 0 and 300 K are the static lattice's at those temperatures' volumes, so they have only the softening that comes from swelling. The modes are grouped by frequency, and their Grüneisen parameters are weighted by heat capacity. Those, the thermal pressures and any compliances are at the volume of 0 K with zero-point motion, and the mean coefficient is the thermal pressure over three times the modulus there.", "Wavevectors q are in the reciprocal axes of the conventional cell.", "The remaining notes are on the crystal's structure and ground state.", "A real form can lie above another if it is made at high pressure or temperature. DFT can also misrank two forms, as r²SCAN puts rutile above anatase, and hcp Co above bcc.", "The gap in r²SCAN+rVV10 is typically 20 to 30% too narrow, by our tests."], "structure": {"cell": {"a": 4.21, "c": 6.789}, "sites": [["Mg", "2b", "1/3", "2/3", 0], ["Se", "2b", "1/3", "2/3", 0.3789]], "relaxed_in": "r²SCAN+rVV10", "starting_structure": "a calculated one from the Materials Project"}, "values": {"mean_linear_expansion_at_300_K_1e-6_per_K": 5.3, "expansion_by_axis_at_300_K_1e-6_per_K": {"a": 6.5, "b": 6.5, "c": 3.1}, "thermal_pressure_by_axis_at_300_K_MPa_per_K": {"a": 0.86, "b": 0.86, "c": 0.69}, "compliances_at_0_K_per_TPa": {"S11 + S12": 12.0, "S13": -5.59, "S33": 18.4}, "mean_linear_expansion_by_temperature_1e-6_per_K": {"100 K": 0.6, "200 K": 4.2, "300 K": 5.3, "400 K": 5.8, "500 K": 6.1, "700 K": 6.3, "1000 K": 6.4, "1300 K": 6.4}, "mean_linear_expansion_from_300_to_1000_K_1e-6_per_K": 6.1, "fully_quasi_harmonic_expansion_at_300_K_1e-6_per_K": 5.5, "mean_gruneisen_parameter_at_300_K": 0.55, "mean_frequency_by_third_of_the_modes_cm-1": {"lowest": 76, "middle": 207, "highest": 291}, "gruneisen_parameter_by_third_of_the_modes": {"lowest": -0.9, "middle": 1.3, "highest": 1.4}, "part_of_mean_expansion_by_third_of_the_modes_1e-6_per_K": {"lowest": -3.2, "middle": 4.3, "highest": 4.3}, "thermal_pressure_at_300_K_MPa_per_K": 0.8, "zero_point_swelling_percent_of_volume": 0.49, "volume_at_300_K_Å3_per_atom": 26.24, "density_at_300_K_g_per_cm3": 3.27, "static_bulk_modulus_GPa": 51, "bulk_modulus_at_0_K_GPa": 50, "bulk_modulus_at_300_K_GPa": 50, "heat_capacity_at_constant_pressure_at_300_K_J_per_K_mol_atoms": 23.0, "specific_heat_at_300_K_J_per_g_K": 0.445, "calculated_wavevectors": [{"at": "q = (0, 0, 1/6)", "percent_of_zone": 1.9, "modes_as_cm-1_and_gruneisen_parameter": [[17, -0.8], [17, -0.8], [40, 1.0], [58, -1.4], [58, -1.4], [161, 0.7], [272, 1.73], [272, 1.73], [276, 1.56], [276, 1.56], [301, 1.16], [337, 0.98]]}, {"at": "A", "percent_of_zone": 0.9, "modes_as_cm-1_and_gruneisen_parameter": [[45, -1.1], [45, -1.1], [45, -1.1], [45, -1.1], [112, 0.9], [112, 0.9], [274, 1.64], [274, 1.64], [274, 1.64], [274, 1.64], [321, 1.03], [321, 1.03]]}, {"at": "q = (1/6, 0, 1/6)", "percent_of_zone": 11.1, "modes_as_cm-1_and_gruneisen_parameter": [[36, -1.1], [38, -1.1], [67, -1.2], [79, 1.0], [89, -0.3], [156, 0.8], [266, 1.58], [270, 1.78], [272, 1.78], [275, 1.61], [297, 1.15], [338, 1.04]]}, {"at": "q = (1/6, 0, 1/2)", "percent_of_zone": 5.6, "modes_as_cm-1_and_gruneisen_parameter": [[56, -1.0], [56, -1.0], [71, -0.4], [71, -0.4], [118, 0.9], [118, 0.9], [271, 1.69], [271, 1.69], [272, 1.7], [272, 1.7], [322, 1.05], [322, 1.05]]}, {"at": "q = (1/3, 0, 1/6)", "percent_of_zone": 11.1, "modes_as_cm-1_and_gruneisen_parameter": [[54, -1.6], [61, -1.0], [79, -1.4], [110, -0.6], [131, 0.9], [161, 1.1], [264, 1.7], [268, 1.89], [268, 1.8], [273, 1.7], [296, 1.16], [326, 1.08]]}, {"at": "q = (1/3, 0, 1/2)", "percent_of_zone": 5.6, "modes_as_cm-1_and_gruneisen_parameter": [[70, -1.2], [70, -1.2], [75, -1.1], [75, -1.1], [151, 1.0], [151, 1.0], [266, 1.77], [266, 1.77], [270, 1.8], [270, 1.8], [320, 1.06], [320, 1.06]]}, {"at": "q = (1/2, 0, 1/6)", "percent_of_zone": 5.6, "modes_as_cm-1_and_gruneisen_parameter": [[59, -1.8], [78, -0.8], [83, -1.5], [103, -0.8], [154, 0.9], [168, 1.1], [265, 1.7], [266, 1.91], [268, 1.94], [272, 1.74], [301, 1.07], [313, 1.16]]}, {"at": "L", "percent_of_zone": 2.8, "modes_as_cm-1_and_gruneisen_parameter": [[70, -1.7], [70, -1.7], [74, -1.4], [74, -1.4], [169, 1.0], [169, 1.0], [265, 1.82], [265, 1.82], [269, 1.84], [269, 1.84], [318, 1.06], [318, 1.06]]}, {"at": "q = (1/6, 1/6, 1/6)", "percent_of_zone": 11.1, "modes_as_cm-1_and_gruneisen_parameter": [[53, -1.2], [63, -0.6], [86, -0.8], [106, -0.5], [115, 1.0], [156, 1.0], [264, 1.68], [268, 1.81], [270, 1.84], [276, 1.68], [293, 1.17], [327, 1.07]]}, {"at": "q = (1/6, 1/6, 1/2)", "percent_of_zone": 5.6, "modes_as_cm-1_and_gruneisen_parameter": [[73, -0.9], [73, -0.9], [78, -0.7], [78, -0.7], [138, 1.0], [138, 1.0], [267, 1.76], [267, 1.76], [272, 1.76], [272, 1.76], [318, 1.06], [318, 1.06]]}, {"at": "q = (1/3, 1/6, 1/6)", "percent_of_zone": 22.2, "modes_as_cm-1_and_gruneisen_parameter": [[73, -0.9], [81, -0.7], [98, -0.9], [106, -0.7], [147, 1.0], [163, 1.1], [264, 1.74], [266, 1.84], [270, 1.93], [276, 1.71], [292, 1.16], [308, 1.14]]}, {"at": "q = (1/3, 1/6, 1/2)", "percent_of_zone": 11.1, "modes_as_cm-1_and_gruneisen_parameter": [[67, -1.8], [67, -1.8], [94, -0.7], [94, -0.7], [162, 1.0], [162, 1.0], [264, 1.8], [264, 1.8], [273, 1.83], [273, 1.83], [310, 1.09], [310, 1.09]]}, {"at": "q = (1/3, 1/3, 1/6)", "percent_of_zone": 3.7, "modes_as_cm-1_and_gruneisen_parameter": [[89, -0.8], [89, -0.8], [100, -0.6], [120, -0.7], [156, 1.1], [156, 1.1], [264, 1.8], [264, 1.8], [273, 1.97], [280, 1.73], [290, 1.18], [290, 1.18]]}, {"at": "H", "percent_of_zone": 1.9, "modes_as_cm-1_and_gruneisen_parameter": [[63, -2.3], [63, -2.3], [112, -0.6], [112, -0.6], [165, 1.1], [165, 1.1], [263, 1.8], [263, 1.8], [276, 1.85], [276, 1.85], [300, 1.13], [300, 1.13]]}]}, "measured": ["Measured on MgSe (Fm-3m): bulk modulus 62.8 GPa (powder, energy-dispersive X-ray diffraction under pressure).", "Measured on MgSe (cubic): density 4.2 g/cm³.", "Measured on MgSe (rock salt, Fm-3m): density 4.21 g/cm³.", "Measured on MgSe (phase not stated): density 4.21 g/cm³.", "Measured on MgSe (rock salt, Fm-3m): heat capacity 47.98 J/(mol K) (298 K).", "Measured on MgSe (rock salt, Fm-3m): heat capacity 47.98 J/(mol K), or 23.99 J/(K·mol of atoms) (298 K)."], "ground_state": {"method": "r²SCAN+rVV10", "program": "dft", "energy_above_hull_meV_per_atom": 19, "magnetic_order": "none"}, "notes_on_the_results": {"notes": ["As a check, a set that samples the zone more coarsely (8 special wavevectors, in supercells of up to 24 atoms) gives a mean coefficient of 5.5 × 10⁻⁶/K and a mean Grüneisen parameter of 0.57. Along an axis the two sets' coefficients differ by up to 0.2 × 10⁻⁶/K. Both sets were chosen by the learned potentials PET-OMAD and PET-MAD, which give 13.5 and 4.8 × 10⁻⁶/K for the mean coefficient, on structures that the potentials relaxed and DFT didn't.", "In the coarser set of wavevectors, the Grüneisen parameters of the groups of modes differ by up to 0.09, and their mean frequencies by up to 1%.", "Modes with a negative Grüneisen parameter, which stiffen as the crystal swells, take 3.4 × 10⁻⁶/K from the mean coefficient, which is 39% of what the rest adds. In the coarser set that share is 37%. They lie at 73 cm⁻¹ on average, with 76% of their kinetic energy on Se.", "In DFT the crystal has no imaginary mode at the wavevectors that were calculated for these numbers, near the volume that zero-point motion gives it. It is stable throughout the zone in the learned potentials PET-OMAD, PET-MAD and PET-OMat, on structures that the potentials relaxed and DFT didn't.", "A separate calculation of its harmonic spectrum, by frozen waves, found no imaginary mode at its own wavevectors.", "The remaining notes are on the crystal's structure and ground state.", "The crystal lies 19 meV per atom above another structure of this formula, a measured one (COD 9008673) in space group Fm-3m."]}, "run_times": {"this_property": ["The learned potential PET-OMAD, relaxation, and quasi-harmonic phonons in supercells (4-atom unit cell): 71 s on 4 vCPUs (AMD EPYC).", "The learned potential PET-MAD, relaxation, and quasi-harmonic phonons in supercells (4-atom unit cell): 93 s on 4 vCPUs (AMD EPYC).", "The learned potential PET-OMat, relaxation, and quasi-harmonic phonons in supercells (4-atom unit cell): 68 s on 4 vCPUs (AMD EPYC).", "r²SCAN+rVV10 single point, 52 runs: from 7 s (4 atoms, 320 k-points) to 26 s (8 atoms, 84 k-points) on 4 vCPUs (AMD EPYC), summing to 14 min.", "r²SCAN+rVV10 single point, 292 runs (24 atoms): from 12 s (24 k-points) to 37 s (32 k-points) on 16 vCPUs (AMD EPYC), summing to 93 min.", "Together these used 26 vCPU-hours."]}}